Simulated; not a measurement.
{"step": "N2H4* → NH2NH* + H*", "covered_by": "CH2CHCH2*, 3 in the cell, or 2.7 a nm²", "face": "Mo(110)", "about": "Part of a network of reactions for the thermal atomic layer deposition of Mo on itself. The slab was cut from the crystal at rev-vdW-DF2's lattice (a = 3.149 Å), and is 6.7 Å thick, with its lowest 50% of atoms held. In rev-vdW-DF2's tests of this slab with Cl, CO and an adatom, a finer k-mesh than the energies' moved an energy of adsorption by up to 0.03 eV (1.5%), a wider cell (where the site was the same) by 0.02 eV (0.8%), and more held layers by 0.02 eV (0.9%), where the percentages are of those energies' mean size. ", "method": "Plane-wave PAW DFT in our DFT code. rev-vdW-DF2 made the structures and vibrations, from starts that learned potentials proposed, and r²SCAN+rVV10, optB88-vdW and RPBE are single points on those structures. optB88-vdW is close kin to rev-vdW-DF2, so their agreement shows little. RPBE has no dispersion, so it binds large fragments too weakly, to the slab and to each other. A star marks what is adsorbed. Energies are electronic, with no zero-point energy unless they say so. PET-MAD ran with D3 dispersion. The slab is Mo64, with its lowest 32 atoms held, in a cell of 1.12 nm² by 22.5 Å, with a dipole correction. Its k-mesh is 2×2 shifted for structures and 3×3 for energies, which are extrapolated from a Gaussian smearing of 0.2 eV. Each energy had a search for lower electronic states. rev-vdW-DF2's also tested for a magnet, and the other methods have spin only where it found one. In a bond or a structure the slab's atoms are marked (s) and the layer's (l), and z is from the slab's highest atom under the layer alone. Atoms count as bonded within 1.22 times the sum of their covalent radii plus 0.1 Å, and hollows of different stacking aren't told apart. Wavenumbers are with the slab held still, so by the reduced mass the stretch of a bond to one of its atoms is too low, by up to about half where that atom is much the lighter. The layer is held still too, so the stretch of a heavy atom's bond to one of its light atoms can be several times too low. The layer's copies are spectators, and whatever the equation names is added to them. Every structure has that same count, which stay whole on the slab but are arranged anew, and its energy is taken against the layer alone, as its own search arranged it, which needn't be the lowest way. What is added can squeeze the spectators into the rest of a small cell, which can cost more than on a wide face at this coverage. Only a metal atom that is added, bare or in a complex, may bond to spectators, and not if one of its ligands is their like. Any other bond to one counts as another species, and so as another step. Whether such a layer would form, or last at a process's temperature, isn't tested here. Each reactant and product is at its lowest found, in a cell of its own with the whole layer.", "the_layer_alone_in_rev-vdW-DF2": {"copies_by_their_bonds": {"C to 1 Mo; C to 2 Mo; C to 3 Mo; H to 1 Mo (×2)": 2, "C to 1 Mo; C to 3 Mo (×2); H to 1 Mo (×2)": 1}}, "search": "The learned potential PET-MAD began 18 scans and 40 guesses with the bonds half made, tried tops in 112 further arrangements of the spectators, and refined the lowest. DFT tried 3 of its lowest paths, and a lower one may exist. Moves between sites, of the spectators too, are taken to be faster than the step.", "known_errors": ["Against 15 barriers of small molecules on Ru, Rh, Ir and NiAl, derived from measurements (three are those of functionals that match molecular beams, one of them RPBE), the mean absolute error was 0.41 eV (46% of the mean size) in rev-vdW-DF2, 0.50 (55%) in r²SCAN+rVV10, 0.35 (39%) in optB88-vdW and 0.16 (18%) in RPBE. On average rev-vdW-DF2 put the 7 from the gas 0.56 eV (77%) too low, the 5 splittings on the surface 0.29 eV (31%) too low and the 3 recombinations 0.28 eV (22%) too high. In rev-vdW-DF2, 29 differences between them of over 0.2 eV (0.87 on average) were 58% off, and 86% had the right sign. So rev-vdW-DF2 missed our pass mark (0.2 eV and 25%, with differences under 50% off and 85% right in sign). RPBE met it. Trends between faces are barely tested. No measured case had a halogen, a precursor or a large ligand, or was on Mo or a silicide.", "That check is of clean faces. Among spectators only two values were checked, water's binding among O on Ru and CO's barrier to burning among O on Rh (with 0.44 of a layer, against the measured 0.5), and the mean absolute error was 0.18 eV (20% of the mean size) in rev-vdW-DF2, 0.33 (37%) in r²SCAN+rVV10, 0.18 (21%) in optB88-vdW and 0.27 (30%) in RPBE. These are too few for a pass.", "A lower arrangement may exist. A fragment that is no step's reactant has seldom had such a start.", "Of 161 random states and tops on covered faces, a search twice as long from another seed found one lower by over 0.1 eV for 29 (18%), by 1.12 eV at most, and only a higher one for 25. It found one for 1 of the 2 that had none.", "In 14 random cases with no spin in the narrower cells, VASP's r²SCAN+rVV10 gave the saddles' heights over their two ends within 0.008 eV of this program's on average (1.0% of their mean size), and 0.04 eV at worst."], "outcome": "The top is a saddle that was converged on DFT's forces, with a negative curvature along its mode. DFT relaxations from its two sides gave the structures before and after it. Those could stop at 0.05 eV/Å, so either may be a shelf and no true minimum.", "top_above_the_reactants_eV": {"covered": {"rev-vdW-DF2": 0.53, "r²SCAN+rVV10": 0.56, "optB88-vdW": 0.58, "RPBE": 0.59, "range": "0.06 eV, 11% of their mean size (0.05 eV without RPBE)"}, "clean": {"rev-vdW-DF2": 0.58, "r²SCAN+rVV10": 0.59, "optB88-vdW": 0.63, "RPBE": 0.69}}, "top_above_the_free_molecule_eV": {"covered": {"rev-vdW-DF2": -0.56, "r²SCAN+rVV10": -0.61, "optB88-vdW": -0.55, "RPBE": 0.4, "range": "1.01 eV, 191% of their mean size (0.06 eV without RPBE)", "signs": "differ, but only by RPBE's"}, "clean": {"rev-vdW-DF2": -1.15, "r²SCAN+rVV10": -1.29, "optB88-vdW": -1.09, "RPBE": -0.22}}, "top_above_the_products_eV": {"covered": {"rev-vdW-DF2": 1.99, "r²SCAN+rVV10": 2.17, "optB88-vdW": 2.0, "RPBE": 1.86, "range": "0.31 eV, 15% of their mean size (0.18 eV without RPBE)"}, "clean": {"rev-vdW-DF2": 1.83, "r²SCAN+rVV10": 1.93, "optB88-vdW": 1.87, "RPBE": 1.81}}, "reaction_energy_eV": {"covered": {"rev-vdW-DF2": -1.46, "r²SCAN+rVV10": -1.61, "optB88-vdW": -1.42, "RPBE": -1.28, "range": "0.33 eV, 23% of their mean size (0.19 eV without RPBE)", "signs": "agree"}, "clean": {"rev-vdW-DF2": -1.25, "r²SCAN+rVV10": -1.34, "optB88-vdW": -1.24, "RPBE": -1.12}}, "rise_of_the_top_from_the_clean_face_eV": {"rev-vdW-DF2": 0.59, "r²SCAN+rVV10": 0.68, "optB88-vdW": 0.53, "RPBE": 0.62, "range": "0.15 eV, 25% of their mean size (0.15 eV without RPBE)", "signs": "agree"}, "rates": {"about": "By transition-state theory, at kT/h over the highest in free energy of the top and the two sides, with no tunnelling, diffusion or count of equivalent paths. Where two fragments meet, a constant is per site, and is to be multiplied by both coverages. The adsorbate's atoms vibrate harmonically on a rigid slab, with imaginary modes and those under 50 cm⁻¹ raised to that, which understates the entropy of what is loosely bound. They leave out the layer's own vibrations and the entropy of its arrangements.", "°C": [200, 300, 400], "forward": {"rev-vdW-DF2_zero_point_change_to_the_top_eV": -0.22, "rev-vdW-DF2_prefactor_over_the_top_at_300_°C_per_s": "7.6e+12", "log10_rate_constant_per_s": {"rev-vdW-DF2": [9.5, 10.1, 10.6], "r²SCAN+rVV10": [9.1, 9.9, 10.4], "optB88-vdW": [9.0, 9.7, 10.3], "RPBE": [8.9, 9.7, 10.2], "range": [0.6, 0.4, 0.4], "range_without_RPBE": [0.5, 0.4, 0.3]}}, "backward": {"rev-vdW-DF2_zero_point_change_to_the_top_eV": -0.08, "rev-vdW-DF2_prefactor_over_the_top_at_300_°C_per_s": "3.2e+13", "log10_rate_constant_per_s": {"rev-vdW-DF2": [-6.9, -3.3, -0.7], "r²SCAN+rVV10": [-8.8, -4.8, -2.0], "optB88-vdW": [-7.0, -3.3, -0.7], "RPBE": [-5.5, -2.1, 0.3], "range": [3.3, 2.7, 2.3], "range_without_RPBE": [1.9, 1.5, 1.3]}}, "from_the_gas": {"about": "Of an ideal gas that is trapped at every collision, and then either leaves or takes this step, on 15 sites a nm². It assumes a free way to where the path begins, which may be a ready hole in the layer, so the real chance may be orders of magnitude lower.", "collisions_per_site_and_s_at_10_Pa": [14000.0, 13000.0, 12000.0], "log10_chance_per_collision_if_the_way_in_is_free": {"rev-vdW-DF2": [0.0, 0.0, 0.0], "r²SCAN+rVV10": [0.0, 0.0, 0.0], "optB88-vdW": [0.0, 0.0, 0.0], "RPBE": [-6.8, -6.3, -5.8], "range": [6.8, 6.3, 5.8], "range_without_RPBE": [0.0, 0.0, 0.0]}}}, "in_rev-vdW-DF2": {"apart": {"N2H4*": "N to 1 Mo (×2)", "H*": "H to 3 Mo", "NH2NH*": "N to 2 Mo; N to 1 Mo"}, "along_the_path": {"before": {"eV_against_the_top_on_the_structures_mesh": -0.47, "parting_N4–H6_Å": 1.03, "bonded": "N to 1 Mo (×2)"}, "top": {"eV_against_the_top_on_the_structures_mesh": 0.0, "parting_N4–H6_Å": 1.4, "bonded": "N to 1 Mo (×2); H to 1 Mo"}, "after": {"eV_against_the_top_on_the_structures_mesh": -1.69, "parting_N4–H6_Å": 2.8, "bonded": "N to 1 Mo; N to 2 Mo; H to 3 Mo"}}, "at_the_top": {"bonds_to_the_slab_Å": {"N1–Mo(s)": [2.29], "N4–Mo(s)": [2.19], "H6–Mo(s)": [2.06]}, "own_bonds_Å": {"N1–H2": 1.03, "N1–H3": 1.03, "N1–N4": 1.43, "N4–H5": 1.03}, "bader_charge_e": -0.43, "bader_charges_e": {"N1": -0.73, "H2": 0.36, "H3": 0.35, "N4": -0.74, "H5": 0.34, "H6": -0.02}, "work_function_eV": {"the_layer_alone": 3.64, "with_it": 3.11}, "wavenumbers_cm-1": "1341i 143 174 208 330 398 408 518 836 897 1035 1081 1190 1287 1533 3220 3305 3315", "to_the_nearest_spectators_Å": ["H3–H(l) 2.59", "H2–H(l) 2.64", "H2–H(l) 2.79"], "structure_Å": "N1 0.00 0.00 2.14; H2 0.98 0.07 2.45; H3 -0.53 -0.64 2.75; N4 -0.59 1.29 2.04; H5 -0.66 1.79 2.93; H6 -1.79 1.07 1.35; Mo(s) 0.34 -0.62 -0.04; Mo(s) -0.59 2.01 -0.03; H(l) 0.89 -2.80 2.95; H(l) 3.38 -0.94 2.06; H(l) 2.67 2.21 1.87"}}, "doubts": ["The barrier to getting through the layer from the gas has no estimate here, and may be what limits this step."], "run_times": ["a search for a fragment's layers with the learned potential PET-MAD (128 atoms): 2,305 s on 16 vCPUs (AMD EPYC).", "anneals by molecular dynamics, and relaxations with a learned potential, and not DFT (88 atoms): 115 s on one shared H100.", "relaxations with a learned potential, and not DFT (88 atoms): 1 s on one shared H100.", "rev-vdW-DF2 relaxation of a slab in our DFT code, 4 runs (88 atoms): 65 to 91 s each on 16 vCPUs (AMD EPYC).", "rev-vdW-DF2 single point on a slab in our DFT code, with a search for lower electronic states, 4 runs (88 to 94 atoms): 32 to 564 s each on 16 vCPUs (AMD EPYC, Intel Xeon).", "a search for a fragment's poses with the learned potential PET-MAD (70 atoms): 176 s on 16 vCPUs (AMD EPYC).", "a search for a step's saddles with the learned potential PET-MAD, 2 runs (70 to 94 atoms): 835 to 1,137 s each on 16 vCPUs (AMD EPYC).", "a search for a fragment's poses among spectators with the learned potential PET-MAD (94 atoms): 643 s on 16 vCPUs (Intel Xeon).", "rev-vdW-DF2 search for a saddle and its ends in our DFT code, with the learned potential PET-MAD choosing the steps (94 atoms): 645 s on 16 vCPUs (AMD EPYC).", "r²SCAN+rVV10 single point on a slab in our DFT code, with a search for lower electronic states, 2 runs (88 to 94 atoms): 117 to 142 s each on 16 vCPUs (AMD EPYC).", "optB88-vdW single point on a slab in our DFT code, with a search for lower electronic states, 2 runs (88 to 94 atoms): 43 to 44 s each on 16 vCPUs (AMD EPYC).", "RPBE single point on a slab in our DFT code, with a search for lower electronic states, 2 runs (88 to 94 atoms): 41 s each on 16 vCPUs (AMD EPYC).", "rev-vdW-DF2 force constants of an adsorbate by finite differences in our DFT code (94 atoms): 721 s on 16 vCPUs (AMD EPYC)."]}